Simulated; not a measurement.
{"material": "amorphous Sb₁₇As₁₃Te₇₀", "nominal_atomic_percent": {"As": 13.0, "Sb": 17.0, "Te": 70.0}, "how_its_cells_were_made": "A learned potential (a NEP) cooled 6 melts of about 100 atoms (starting temperature 1200 K) at 0.7 to 2.1 K/ps, under 0.3 GPa, and another, PET-MAD, annealed them. VASP, in r²SCAN+rVV10 without spin, then relaxed each glass's atoms and volume at 0 K. The melts were cooled under a load, which was chosen to bring six trial glasses near their measured densities. So fast a quench leaves more disorder than a real glass has, and the composition may really crystallise or unmix.", "remarks": ["Some of these results are doubtful; see the notes after them."], "cell": "Number 2 of 5. One cell's values scatter about the glass's.", "atoms_in_the_cell": {"As": 13, "Sb": 17, "Te": 70}, "structure": {"method": "A learned potential's quench, last relaxed in r²SCAN+rVV10 by our DFT code.", "cubic_cell_side_angstrom": 15.096, "positions_angstrom": {"As": [[13.14, 0.39, 4.86], [9.49, 13.93, 1.32], [1.32, 11.41, 10.68], [10.07, 11.53, 1.52], [12.09, 14.52, 2.84], [12.76, 11.28, 9.93], [1.85, 3.41, 5.78], [12.2, 0.02, 9.68], [6.08, 13.65, 11.23], [5.47, 14.93, 14.76], [8.89, 15.07, 9.09], [8.43, 8.84, 3.13], [11.91, 1.18, 11.82]], "Sb": [[10.77, 4.12, 10.06], [14.56, 14.24, 13.05], [6.95, 7.67, 13.55], [14.01, 10.45, 4.26], [9.38, 4.84, 2.96], [6.57, 4.68, 10.26], [9.85, 8.56, 10.28], [2.42, 5.66, 9.78], [9.3, 3.67, 14.1], [4.92, 6.47, 6.65], [9.12, 5.92, 6.9], [3.16, 3.47, 13.26], [0.53, 6.24, 14.84], [2.95, 2.97, 2.16], [6.86, 11.2, 8.24], [0.73, 6.99, 5.29], [4.56, 1.65, 5.62]], "Te": [[14.9, 10.02, 8.89], [1.16, 0.76, 6.95], [2.65, 14.09, 12.24], [0.07, 4.7, 7.32], [6.44, 11.39, 2.24], [5.99, 2.78, 13.37], [2.84, 7.88, 8.01], [5.84, 1.45, 1.72], [8.27, 9.21, 5.77], [4.1, 14.46, 7.22], [2.88, 11.29, 5.51], [4.32, 3.99, 8.24], [14.11, 13.13, 1.81], [7.83, 13.54, 3.33], [7.0, 4.4, 4.54], [12.33, 11.56, 0.22], [13.62, 5.23, 11.78], [10.73, 7.69, 3.82], [11.47, 4.96, 0.34], [10.73, 1.57, 5.6], [4.38, 12.8, 0.96], [3.15, 5.47, 0.54], [7.34, 1.63, 5.4], [3.95, 0.08, 3.3], [4.5, 6.2, 11.72], [6.41, 0.79, 9.86], [10.76, 10.54, 8.37], [12.33, 1.73, 1.52], [7.38, 9.79, 11.71], [1.96, 9.17, 3.63], [13.24, 8.53, 1.98], [9.37, 8.32, 15.06], [11.39, 11.72, 4.56], [7.13, 7.07, 8.79], [6.79, 13.49, 6.61], [6.58, 7.05, 2.79], [7.96, 14.19, 14.22], [0.43, 12.32, 6.31], [8.48, 12.78, 10.43], [14.76, 14.56, 10.22], [8.72, 3.41, 8.21], [8.94, 10.94, 14.24], [9.02, 5.66, 11.88], [4.58, 12.06, 9.7], [9.57, 2.11, 1.72], [11.68, 13.95, 13.01], [13.47, 8.52, 6.2], [3.43, 1.34, 11.05], [14.33, 5.98, 2.88], [12.28, 13.52, 6.48], [0.82, 7.51, 12.02], [2.03, 1.47, 15.05], [6.93, 4.71, 0.21], [0.78, 9.21, 0.96], [11.35, 4.21, 4.95], [5.52, 9.56, 6.01], [14.94, 11.41, 12.85], [3.94, 11.0, 13.71], [11.49, 6.48, 8.56], [0.36, 3.01, 3.58], [0.28, 2.45, 9.39], [9.33, 1.42, 11.31], [12.02, 9.63, 11.83], [12.17, 6.91, 13.59], [2.95, 9.38, 11.4], [12.82, 2.12, 8.1], [4.95, 8.93, 0.2], [3.2, 5.51, 4.42], [0.82, 14.41, 4.41], [15.0, 3.5, 13.58]]}}, "density": {"method": "The volume that VASP's r²SCAN+rVV10 gave after the learned potential's quench.", "known_error": "It was about 4% under the measured density in 32 chalcogenide glasses and films.", "g_per_cm3": 5.78}, "thermal_conductivity": {"method": "Calculated by the harmonic theory of Allen and Feldman, in r²SCAN+rVV10 without spin, by our plane-wave PAW DFT code. That relaxed the cell's atoms again at its volume, to 0.003 eV/Å, and found its force constants by perturbation theory, at 300 eV and Γ. They were interpolated to 4×4×4 wavevectors. The long-ranged forces of the Born charges are left out in this cell, where the filled and empty levels at that k-point, which may be a defect's, lie within 0.5 eV, and the levels there are smeared by 0.05 eV. A mode's diffusivity sums its couplings to the others by the heat flux, and we gave that sum's delta function a Gaussian's standard deviation of 0.27 meV, which is four spacings of the lower half of the modes. The modes have Bose–Einstein statistics, and the structure is frozen at every temperature. Anharmonicity, the long free paths of sound waves, any electrons' heat and a film's interfaces are left out.", "known_error": "It usually reads low, and it failed its check on changes. For about 35 chalcogenide glasses and films at room temperature, it gave a median of about 0.75 of the measured value, and 0.6 to 1.15 for eight in ten. Most bulk selenides read about 0.7, as did Ge₂Sb₂Te₅, the best-measured film, while one laboratory's films and two Te-rich glasses mostly read high. It followed the changes among bulk Ge–Ga–Se glasses, but among like tellurides it did worse than assuming none. Other temperatures are unchecked, and many such glasses soften or crystallise below 600 K.", "at_300_k_w_per_m_k": 0.155, "along_x_y_and_z_at_300_k_w_per_m_k": [0.153, 0.158, 0.153], "by_temperature_w_per_m_k": {"100 K": 0.145, "150 K": 0.151, "200 K": 0.153, "250 K": 0.154, "300 K": 0.155, "400 K": 0.155, "500 K": 0.155, "600 K": 0.156}}, "notes_on_the_results": {"remarks": ["1 of the 6 melts showed Bragg peaks at first, and ended amorphous only when cooled again, faster.", "1 of the 6 melts ended with crystallites or stacked layers, and is left out."]}, "run_times": ["r²SCAN+rVV10 relaxation, perturbation theory and Allen–Feldman sums in our DFT code (100 atoms): 3,133 s on 16 vCPUs (AMD EPYC)."]}